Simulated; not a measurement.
{"formula": "Ta4Nb2Si3C3", "space_group": "C2/c", "property": "relaxed structure and formation energy", "method": {"name": "r²SCAN", "program": "dft", "known_error": "On alloys and other crystals with few anions or none in our tests, it missed measured formation enthalpies by 0.05 eV per atom and volumes by 1.5% on average. Its competing phases and elements may have used any of our builds. Put on one zero, their energies agreed within 0.13 meV per atom in nine of ten, but about one magnetic run in fifty ended in another state."}, "notes": ["A learned potential took the relaxation's first steps, and DFT finished it. No distortion of lower symmetry was looked for, except any that an order of spins or orbitals brings, so the crystal may be unstable against one.", "The values with spin–orbit coupling rest on a further run, with no atom moved. All the others leave it out.", "The hull is built from a list of measured and predicted phases of these elements, in the same method. Most of those were relaxed by a learned potential and then loosely by DFT, which in a few left the potential's cell as it was.", "In our tests the cohesive energies of 22 transition metals missed by 0.4 eV per atom on average, and a compound carries its elements' errors in proportion.", "The states at the Fermi level are averaged over about 0.1 eV.", "A label such as Ta1 counts that element's sites, in the structure's order.", "The formation energy is relative to bcc Ta, bcc Nb, diamond Si and graphite.", "Our list of phases has no other structure of this formula, so none was compared."], "values": {"formation_energy_eV_per_atom": -0.586, "energy_above_hull_meV_per_atom": 83, "cohesive_energy_eV_per_atom": 7.38, "band_gap_eV": 0.0, "states_at_fermi_level_per_eV_per_atom": 0.31, "unenhanced_sommerfeld_coefficient_mJ_per_K2_per_mol_of_atoms": 0.72, "density_g_per_cm3": 10.34, "volume_Å3_per_atom": 13.78, "magnetic_order": "none", "formation_energy_with_spin_orbit_eV_per_atom": -0.585, "band_gap_with_spin_orbit_eV": 0.0, "states_at_fermi_level_with_spin_orbit_per_eV_per_atom": 0.31, "dimensions_of_bonding": 3, "is_polar": false, "nearest_neighbours_Å": {"Ta–C": 2.19, "Nb–C": 2.22, "Nb–Si": 2.64}, "neighbours": {"Ta1 and Ta2": "3 C at 2.19 to 2.20 Å, 3 Si at 2.64 to 2.65 Å, 5 Ta at 3.02 to 3.23 Å and 4 Nb at 3.03 to 3.23 Å", "Nb": "3 C (1 at 2.22 and 2 at 2.23 Å), 3 Si at 2.64 Å, 8 Ta (2 at 3.03, 2 at 3.20 and 4 at 3.23 Å) and 1 Nb at 3.03 Å", "Si1 and Si2": "2 Nb at 2.64 Å and 4 Ta at 2.64 to 2.65 Å", "C1 and C2": "4 Ta at 2.19 to 2.20 Å and 2 Nb at 2.22 to 2.23 Å [CTa₄Nb₂ octahedron, angles 86 to 94°]"}, "shortest_distances_of_other_pairs_Å": {"Si–Si": 3.21}, "lowest_mixture_of_other_formulas": [{"formula": "Ta6C5", "space_group": "P3_112", "share_of_atoms": 0.533, "formation_energy_eV_per_atom": -0.718, "structure_is_by_analogy": true}, {"formula": "NbSi2", "space_group": "P6_422", "share_of_atoms": 0.267, "formation_energy_eV_per_atom": -0.535, "structure_is_from": "the Materials Project"}, {"formula": "Nb10Si6C", "space_group": "P-31m", "share_of_atoms": 0.132, "formation_energy_eV_per_atom": -0.747, "structure_is_by_analogy": true}, {"formula": "Ta5Si3", "space_group": "I4/mcm", "share_of_atoms": 0.068, "formation_energy_eV_per_atom": -0.669, "structure_is_from": "the Materials Project"}], "energy_above_that_mixture_meV_per_atom": 83}, "structure": {"cell": {"a": 9.656, "b": 5.577, "c": 12.702, "beta": 104.68}, "sites": [["Ta", "8f", 0.1155, 0.0851, 0.0965], ["Ta", "8f", 0.2187, 0.0826, 0.4035], ["Nb", "8f", 0.0498, 0.4174, 0.9019], ["Si", "4e", 0, 0.9184, 0.25], ["Si", "8f", 0.1676, 0.4158, 0.2502], ["C", "4c", 0.25, 0.25, 0], ["C", "8f", 0.0846, 0.2463, 0.5]], "relaxed_in": "r²SCAN", "before_relaxation": {"source": "a calculated one from the Open Quantum Materials Database", "space_group": "C2/c", "cell": {"a": 9.668, "b": 5.578, "c": 12.823, "beta": 104.54}, "sites": [["Ta", "8f", 0.1154, 0.0852, 0.0961], ["Ta", "8f", 0.2188, 0.0826, 0.4039], ["Nb", "8f", 0.0498, 0.4176, 0.9019], ["Si", "4e", 0, 0.9197, 0.25], ["Si", "8f", 0.1679, 0.4168, 0.2502], ["C", "4c", 0.25, 0.25, 0], ["C", "8f", 0.0847, 0.2459, 0.5]]}}, "notes_on_the_results": {"notes": ["Through its 3 C, each Ta shares edges with 2 Ta and 1 Nb, and corners with 5 Ta (Ta–C–Ta 93 to 180°) and 4 Nb. Through its 3 C, Nb shares edges with 2 Ta and 1 Nb, and corners with 8 Ta and 1 Nb (Nb–C–Nb 180°). That count leaves out Si.", "No lower state came from starting with parallel spins."]}, "run_times": {"relaxation_and_ground_state": ["The learned potential PET-MAD, first guess at the structure, which DFT may not use (24 atoms): 13 s on 4 vCPUs (AMD EPYC).", "r²SCAN single point (24 atoms, 32 k-points, spin-polarised): 21 s on 4 vCPUs (AMD EPYC).", "r²SCAN single point, 4 runs (24 atoms): from 10 s (120 k-points, spin-polarised, light settings) to 41 s (288 k-points) on 16 vCPUs, summing to 80 s.", "r²SCAN relaxation, 2 runs (24 atoms): 11 s (144 k-points, 6 steps) and 38 s (288 k-points, 4 steps) on 16 vCPUs.", "r²SCAN single point with band energies (24 atoms, 144 k-points, bands at 194 k-points): 44 s on 16 vCPUs (Intel Xeon).", "r²SCAN single point with density of states (24 atoms, 64 k-points, 512-point k-mesh for the density of states): 16 s on 16 vCPUs (Intel Xeon).", "r²SCAN+SOC single point with density of states (24 atoms, 64 k-points, 512-point k-mesh for the density of states): 43 s on 16 vCPUs (AMD EPYC).", "Together these used 64 vCPU-minutes."]}}